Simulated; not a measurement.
{"formula": "Ba3TiTa4O15", "space_group": "P4/mbm", "property": "spin–orbit splittings at the band edges", "method": {"name": "r²SCAN with spin–orbit coupling", "program": "dft", "known_error": "In our tests on 11 semiconductors with no atom heavier than tellurium, r²SCAN's split-off energies were typically 5% under the measured ones (in Carrier and Wei, arXiv:cond-mat/0403409), while its gaps are usually too narrow, and its spin splittings have had only one test against measurement (Sakano et al., arXiv:1205.3005)."}, "notes": ["The bands, and so the gap, were made self-consistent with spin–orbit coupling, with no atom moved.", "The crystal has an inversion, which with time reversal keeps every level twofold, so no band's spins are split.", "Coordinates of k are in the reciprocal axes of the conventional cell.", "The remaining notes are on the crystal's structure and ground state.", "The gap in r²SCAN is typically 20 to 30% too narrow, by our tests."], "structure": {"cell": {"a": 12.592, "c": 3.952}, "sites": [["Ba", "2a", 0, 0, 0], ["Ba", "4g", 0.1638, 0.6638, 0], ["Ti", "2c", 0, 0.5, 0.5], ["Ta", "8j", 0.0742, 0.2166, 0.5], ["O", "2d", 0, 0.5, 0], ["O", "4h", 0.2813, 0.7813, 0.5], ["O", "8i", 0.0793, 0.2063, 0], ["O", "8j", 0.0056, 0.6554, 0.5], ["O", "8j", 0.0669, 0.8584, 0.5]], "relaxed_in": "r²SCAN", "starting_structure": "a calculated one from the Materials Project"}, "values": {"r²SCAN_gap_without_the_coupling_eV": 2.57, "r²SCAN_gap_with_the_coupling_eV": 2.55, "valence_top_at": "Z", "conduction_bottom_at": "near k = (0.42, 0.08, 0)", "valence_spin_splitting_meV": 0, "valence_spin_splitting_coefficient_α_eV_Å": 0, "conduction_spin_splitting_meV": 0, "conduction_spin_splitting_coefficient_α_eV_Å": 0}, "ground_state": {"method": "r²SCAN", "program": "dft", "energy_above_hull_meV_per_atom": 9, "magnetic_order": "none"}, "notes_on_the_results": {"notes": ["Without the coupling, neither edge is a threefold level that lies clear of the other bands, so no split-off energy is given."]}, "run_times": {"this_property": ["r²SCAN+SOC single point with band energies (46 atoms, 16 k-points, with a search for the band edges over many further k-points): 65 s on 16 vCPUs (Intel Xeon)."]}}